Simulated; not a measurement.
{"reaction": "[TaO(OH)₃(H₂O)₂] + C₃H₇NO₃ ⇌ [Ta(C₃H₆NO₃)(OH)₄] + 2 H₂O", "what": "Exchange of hydroxide, oxide or water for C₃H₇NO₃, to give Ta(V) with 1 × L-serinate, at a net charge of 0", "ligand": {"name": "L-serinate", "as_a_neutral_molecule": "C₃H₇NO₃", "SMILES_without_its_movable_protons,_and_with_its_donors_numbered": "[NH2:1][C@@H](C[O-:4])C([O-:2])=[O:3]"}, "about": "An equilibrium in water at 25 °C and infinite dilution, of the sort that decides what wet etches, cleans and polishes dissolve and keep in solution. A complex here has one central atom, and is given in its lowest form found, with whatever number of bound waters that has. Ions and ligands are crossed to fill series, so many of these species would really precipitate, polymerise or react further, or form too slowly to be seen, and none of that is considered.", "series": ["Exchange of hydroxide, oxide or water for C₃H₇NO₃, to give M(V) with 1 × L-serinate, at a net charge of 0", "Exchange of hydroxide, oxide or water for L, with a charge of 0, to give Ta(V) with 1 × L, at a net charge of 0", "Exchange of hydroxide, oxide or water for C₃H₇NO₃, to give Ta(V) with n × L-serinate, at a net charge of 0", "Exchange of hydroxide, oxide or water for C₃H₇NO₃, to give Ta(V) with 1 × L-serinate, at a net charge of q"], "method": {"solvent": "There are two models of the water, both inside a continuum. The fuller one gives each solute 12 explicit outer waters, beyond any that are bound to its centre. The other has no outer waters. The continuum has no hydrogen bonds, and hydrates small or highly charged ions too weakly, so without outer waters a reaction that neutralises charge is often too favourable by many powers of ten.", "structures": "The learned potential OrbMol-v2, with a cheap continuum and corrections from DFT, searched the number of bound waters, the donors, the protons' places, the shape and the conformation. The lowest forms were then relaxed in B3LYP-D4 by PySCF, in C-PCM water with SMD's radii, with def2-SVP on H to F, def2-TZVP on heavier atoms (less the main groups' f functions), and diffuse functions on N, chalcogens and halogens. They were ranked by their free energy in ωB97M-V, the main method, less 8 kJ/mol for each bound water, which is our estimate of its gain from outer waters. The lowest was given outer waters, as were any close second and any likely form with one or two more bound waters, which may last only among outer ones. The lowest of those was then taken, by that method and the potential's vibrations, or by DFT's own where those were in doubt. It's used in every method. The model with no outer waters uses the form from which that cluster was begun, which needn't be its own lowest. Except under its clusters, a species is described below as it is with no outer waters.", "outer_waters": "The learned potential searched about 250 arrangements of the outer waters on that form, and B3LYP-D4 relaxed the whole of the likeliest cluster in which the solute keeps its protons and ligands. Its vibrations are from one-sided differences of DFT's forces, less the potential's estimate of their anharmonic error. A solute X has the chemical potential of X(H₂O)₁₂, less that of (H₂O)₁₂ at a twelfth of the liquid's concentration. One minimum so stands for the liquid's many arrangements. Bound waters may come off as it relaxes, which leaves more than 12 outer ones, and those further ones are subtracted at water's own chemical potential. The solute's conformation isn't searched again among the waters, so it may keep an inner hydrogen bond that they would really open. A free ligand, or an ion with only water's ligands, usually has the mean of two or three independent searches. Any CCSD(T) value with outer waters is ωB97M-V's, plus what CCSD(T) changes in the reaction without them, in which each proton is for this counted as H₃O⁺ less H₂O. There is none if a species has another form among the waters.", "free_energies": "All methods share the terms for nuclear motion: a rigid rotor with B3LYP-D4's unscaled harmonic vibrations, from differences of its forces, with Grimme's free-rotor entropy for modes under about 100 cm⁻¹. Small imaginary wavenumbers, which waters' nearly free turns often give, count as real. The terms include the spin's multiplicity and the symmetry number, which for a complex and its clusters is that of its donors on the nearest ideal polyhedron, halved if it's chiral and its ligand isn't. A linear complex has the whole molecule's, if that is larger. Other forms, conformers and orbital degeneracy aren't counted. Solutes are at 1 mol/L, and water is the pure liquid.", "stand_ins": "So it searched again, with a closed-shell element standing in for the centre, for the outer waters of [TaO(OH)₃(H₂O)₂], and for the outer waters of [Ta(C₃H₆NO₃)(OH)₄]. DFT relaxed both results with the real element, and the second was taken if it was clearly lower or a new form.", "energies": "Final energies are single points by PySCF, in the def2-TZVPD basis with density fitting, in SMD's continuum of water at 25 °C, with SMD18's radii for Br and I and at least 2 Å for each metal. Elements past Kr have def2's scalar-relativistic core potentials, and there is no other relativity, no spin–orbit coupling and no counterpoise correction. The second continuum is C-PCM, with 1.2 times the van der Waals radii (1.32 Å for H, and at least 2.4 Å for metals) and no surface tensions. The values in a vacuum are on the same structures. There most ions with two or more negative charges don't bind their last electrons, which only the basis holds in. CCSD(T) is a composite estimate of its basis limit in a vacuum, with ωB97M-V's solvation energy added: Hartree–Fock in quadruple zeta, MP2's correlation extrapolated from triple and quadruple zeta (both by PySCF), and Psi4's DLPNO-CCSD(T) less its local MP2 in triple zeta, with its normal cut-offs, but for a tight one on pairs and looser ones on triples. The bases are jun-cc-pV(n+d)Z for H, B to F and Al to Cl, cc-pwCVnZ for the d block, and aug-cc-pwCVnZ less its highest diffuse shell for the heavier p block, with core potentials from Cu on. The d block's outer cores and the heavier p block's d shells are correlated, and other cores are frozen. On 14 small reactions of ours, the local approximation was 0.014 eV (0.6% of their mean size) from canonical CCSD(T) on average, and at most 0.04 eV (3%), and bound every complex a little too weakly. The local approximation can err more for a metal's oxo ions than for other species. On seven such reactions it was within 0.04 eV of canonical CCSD(T) for four, and off by 1.0, 2.2 and 2.3 powers of ten for the rest, the last being for HMnO₄'s pKa with no outer waters, which it puts at −2.0 against the canonical −4.3 (about 50% off).", "water": "With outer waters, a water molecule's chemical potential is the step from (H₂O)₁₂ to (H₂O)₁₃, by the means of about 16 searches of each. Without them, it's that of one molecule in the continuum, at 55.34 mol/L.", "properties": "Charges, spins and Wiberg's bond orders are of ωB97M-V's orbitals in SMD, in intrinsic atomic orbitals that are built on the free atoms' Hartree–Fock orbitals. The frontier levels are that calculation's too, where the lowest empty one is often a diffuse state, and the dipole is about the centre of mass.", "tests": "Of 464 species that were searched again with twice the starts, 13 came out over 14 kJ/mol lower with outer waters, which is 2.5 powers of ten in a constant, and 13 as much higher. The largest fall was 25 kJ/mol. Of 925 searches of outer waters on ions that had several, 1 ended over 25 kJ/mol above their middle one, or the lower of two. Such a stray is left out, but wouldn't be noticed in a complex with a ligand, which nearly always has only one. In 189 reactions with no outer waters, ωB97M-V/def2-QZVPPD was 2.9 kJ/mol from the main method on average (4.2% of their free energies' mean size). In 189 reactions with no outer waters, ωB97M-V by Psi4 was 0.9 kJ/mol from the main method on average (1.3% of their free energies' mean size).", "runs": "The runs below include those on rival forms, whose warnings needn't apply to the forms that are used."}, "results": [{"model": "with 12 outer waters", "equation": "[TaO(OH)₃(H₂O)₂] + C₃H₇NO₃ ⇌ [Ta(C₃H₆NO₃)(OH)₄] + 2 H₂O", "known_error": "We found too few measured constants of this sort to check it. As a rough guide, this is the check of our binding constants. Against 553 binding constants that were measured, or follow from measured constants, ωB97M-V's values with 12 outer waters were 2.5 powers of ten off on average (50% of their mean size), with a mean error of +1.8.", "scatter": "Independent searches of one solute's outer waters scatter by about 6 kJ/mol, which here is a standard deviation of about 1.4 in the value.", "log₁₀ K of exchange": {"ωB97M-V": 1.5, "PBE0-D3(BJ)": 2.0, "r²SCAN-D4": 1.4}}, {"model": "with no outer waters", "equation": "[TaO(OH)₃(H₂O)₂] + C₃H₇NO₃ ⇌ [Ta(C₃H₆NO₃)(OH)₄] + 2 H₂O", "known_error": "We found too few measured constants of this sort to check it. As a rough guide, this is the check of our binding constants. Against 553 binding constants that were measured, or follow from measured constants, ωB97M-V's values with no outer waters were 9.3 powers of ten off on average (185% of their mean size), with a mean error of +9.3.", "log₁₀ K of exchange": {"ωB97M-V": 7.7, "PBE0-D3(BJ)": 8.1, "r²SCAN-D4": 7.7, "LC-ωPBE-D3(BJ)": 8.9}, "in_another_continuum": {"ωB97M-V in C-PCM": 12.7}}], "free_energy's_parts_kJ_per_mol": {"ωB97M-V energy in a vacuum": -209.8, "ωB97M-V SMD solvation": 171.7, "B3LYP-D4 nuclear motion, with spin and symmetry": -5.9, "total with no outer waters": -44.0, "ωB97M-V change to the model with outer waters": 35.4, "total with 12 outer waters": -8.6}, "species": [{"species": "[TaO(OH)₃(H₂O)₂]", "spin": "singlet", "coordination_number": 6, "shape": "distorted octahedral", "opposite_each_other": ["H₂O and O", "H₂O and OH", "OH and OH"], "bonds_to_the_centre": [{"donor": "O", "B3LYP-D4_lengths_Å": [1.771], "ωB97M-V_bond_orders": [1.7]}, {"donor": "OH", "B3LYP-D4_lengths_Å": [1.96, 1.98, 1.981], "ωB97M-V_bond_orders": [0.83, 0.78, 0.77]}, {"donor": "H₂O", "B3LYP-D4_lengths_Å": [2.268, 2.445], "ωB97M-V_bond_orders": [0.3, 0.19]}], "ωB97M-V_charges_e": {"Ta": 1.89, "OH, on average": -0.46, "H₂O, on average": 0.16, "O": -0.81}, "most_positive_proton": {"on": "O", "ωB97M-V_charge_e": 0.441, "B3LYP-D4_bond_length_Å": 0.971}, "ωB97M-V_levels_eV": {"highest filled": -10.552, "lowest empty": 0.612}, "ωB97M-V_dipole_D": 18.75, "ωB97M-V_SMD_solvation_energy_kJ_per_mol": -246.6, "CCSD_T1_diagnostic": 0.0189, "B3LYP-D4_zero_point_energy_kJ_per_mol": 237.2, "symmetry_number": 1, "searched": {"relaxations by the learned potential": 264, "constitutions ranked by DFT": 14, "forms that DFT began to relax": 7}, "other_forms": [{"form": "[Ta(OH)₅(H₂O)]", "spin": "singlet", "shape": "octahedral", "donors": {"OH": 5, "H₂O": 1}, "free_energy_above_it_with_no_outer_waters_kJ_per_mol": {"ωB97M-V": -6.3, "PBE0-D3(BJ)": -4.6, "r²SCAN-D4": -7.1, "LC-ωPBE-D3(BJ)": -8.1}}, {"form": "[Ta(OH)₅]", "spin": "singlet", "shape": "trigonal bipyramidal", "donors": {"OH": 5}, "free_energy_above_it_with_no_outer_waters_kJ_per_mol": {"ωB97M-V": 4.1, "PBE0-D3(BJ)": -0.4, "r²SCAN-D4": 3.8, "LC-ωPBE-D3(BJ)": -0.5}}], "forms_compared_with_outer_waters": {"about": "Each is from its own search, and as DFT left it. Their free energies are by ωB97M-V and the learned potential's vibrations, and are unsure by about 10 kJ/mol. ", "forms": [{"form": "[TaO(OH)₃(H₂O)₂]", "spin": "singlet", "shape": "octahedral", "donors": {"OH": 3, "H₂O": 2, "O": 1}, "free_energy_kJ_per_mol": 0}, {"form": "[Ta(OH)₅(H₂O)]", "spin": "singlet", "shape": "octahedral", "donors": {"OH": 5, "H₂O": 1}, "free_energy_kJ_per_mol": 1}]}, "its_clusters_with_outer_waters": [{"hydrogen_bonds_given_to_the_outer_waters": 6, "hydrogen_bonds_taken_from_them": 4, "ωB97M-V_charge_on_them_e": 0.1, "B3LYP-D4_bonds_to_the_centre_Å": {"O": [1.796], "OH": [1.96, 1.962, 2.007], "H₂O": [2.196, 2.381]}, "ωB97M-V_chemical_potential_less_that_with_no_outer_waters_kJ_per_mol": -24.8}, {"hydrogen_bonds_given_to_the_outer_waters": 7, "hydrogen_bonds_taken_from_them": 6, "ωB97M-V_charge_on_them_e": 0.1, "B3LYP-D4_bonds_to_the_centre_Å": {"O": [1.787], "OH": [1.928, 1.988, 2.009], "H₂O": [2.242, 2.423]}, "ωB97M-V_chemical_potential_less_that_with_no_outer_waters_kJ_per_mol": -14.5}]}, {"species": "C₃H₇NO₃", "spin": "singlet", "the_ligands'_movable_protons_are_on": {"amine N": 1, "alcohol O": 1}, "most_positive_proton": {"on": "O", "ωB97M-V_charge_e": 0.405, "B3LYP-D4_bond_length_Å": 0.97}, "ωB97M-V_most_negative_donor's_charge_e": -0.75, "ωB97M-V_levels_eV": {"highest filled": -9.999, "lowest empty": 0.937}, "ωB97M-V_dipole_D": 13.22, "ωB97M-V_SMD_solvation_energy_kJ_per_mol": -175.7, "CCSD_T1_diagnostic": 0.0145, "B3LYP-D4_zero_point_energy_kJ_per_mol": 299.2, "symmetry_number": 1, "searched": {"relaxations by the learned potential": 352, "constitutions ranked by DFT": 6, "forms that DFT began to relax": 13}, "its_clusters_with_outer_waters": [{"hydrogen_bonds_given_to_the_outer_waters": 4, "hydrogen_bonds_taken_from_them": 5, "ωB97M-V_charge_on_them_e": -0.11, "ωB97M-V_chemical_potential_less_that_with_no_outer_waters_kJ_per_mol": -10.9}, {"hydrogen_bonds_given_to_the_outer_waters": 3, "hydrogen_bonds_taken_from_them": 4, "ωB97M-V_charge_on_them_e": -0.07, "ωB97M-V_chemical_potential_less_that_with_no_outer_waters_kJ_per_mol": -5.3}, {"hydrogen_bonds_given_to_the_outer_waters": 3, "hydrogen_bonds_taken_from_them": 5, "ωB97M-V_charge_on_them_e": -0.07, "ωB97M-V_chemical_potential_less_that_with_no_outer_waters_kJ_per_mol": 4.1}]}, {"species": "[Ta(C₃H₆NO₃)(OH)₄]", "spin": "singlet", "coordination_number": 6, "shape": "octahedral", "opposite_each_other": ["OH and OH", "OH and alcohol O of C₃H₆NO₃", "OH and carboxyl O of C₃H₆NO₃"], "bonds_to_the_centre": [{"donor": "alcohol O of C₃H₆NO₃", "B3LYP-D4_lengths_Å": [1.947], "ωB97M-V_bond_orders": [0.84]}, {"donor": "carboxyl O of C₃H₆NO₃", "B3LYP-D4_lengths_Å": [2.184], "ωB97M-V_bond_orders": [0.39]}, {"donor": "OH", "B3LYP-D4_lengths_Å": [1.946, 1.947, 1.973, 2.048], "ωB97M-V_bond_orders": [0.88, 0.87, 0.82, 0.62]}], "ωB97M-V_charges_e": {"Ta": 1.97, "C₃H₆NO₃": -0.24, "OH, on average": -0.43}, "the_ligands'_movable_protons_are_on": {"amine N": 1}, "most_positive_proton": {"on": "O", "ωB97M-V_charge_e": 0.412, "B3LYP-D4_bond_length_Å": 0.969}, "ωB97M-V_levels_eV": {"highest filled": -10.208, "lowest empty": 0.768}, "ωB97M-V_dipole_D": 15.02, "ωB97M-V_SMD_solvation_energy_kJ_per_mol": -189.1, "CCSD_T1_diagnostic": 0.0175, "B3LYP-D4_zero_point_energy_kJ_per_mol": 408.6, "symmetry_number": 1, "searched": {"relaxations by the learned potential": 220, "constitutions ranked by DFT": 32, "forms that DFT began to relax": 9}, "other_forms": [{"form": "[Ta(C₃H₅NO₃)(OH)₃]", "spin": "singlet", "shape": "octahedral", "donors": {"amine N of C₃H₅NO₃": 1, "alcohol O of C₃H₅NO₃": 1, "carboxyl O of C₃H₅NO₃": 1, "OH": 3}, "free_energy_above_it_with_no_outer_waters_kJ_per_mol": {"ωB97M-V": -10.2, "PBE0-D3(BJ)": -10.4, "r²SCAN-D4": -4.6, "LC-ωPBE-D3(BJ)": -12.5}}, {"form": "[Ta(C₃H₅NO₃)(OH)₃(H₂O)]", "spin": "singlet", "shape": "pentagonal bipyramidal", "donors": {"amine N of C₃H₅NO₃": 1, "alcohol O of C₃H₅NO₃": 1, "carboxyl O of C₃H₅NO₃": 1, "H₂O": 1, "OH": 3}, "free_energy_above_it_with_no_outer_waters_kJ_per_mol": {"ωB97M-V": 12.0, "PBE0-D3(BJ)": 16.9, "r²SCAN-D4": 15.5, "LC-ωPBE-D3(BJ)": 15.9}}], "B3LYP-D4_harmonic_wavenumbers_cm⁻¹": "46 86 104 117 166 172 181 208 211 216 246 251 269 294 303 324 328 339 353 396 428 461 482 490 495 533 594 602 621 650 667 779 800 870 927 980 1060 1112 1147 1174 1262 1339 1364 1376 1420 1455 1533 1601 1625 1663 2742 3026 3078 3147 3439 3499 3810 3812 3815 3827", "B3LYP-D4_atoms_Å": "Ta 0.000 0.000 0.000; N 2.932 -0.860 2.115; C 3.160 0.465 1.456; C 3.124 0.303 -0.064; O 1.873 -0.140 -0.513; C 2.098 1.474 1.939; O 0.898 1.292 1.515; O 2.435 2.399 2.684; H 3.014 -0.789 3.138; H 1.964 -1.245 1.880; H 4.151 0.822 1.761; H 3.375 1.279 -0.516; H 3.903 -0.418 -0.366; O -0.781 -1.228 -1.292; O 0.440 -1.533 1.284; O -1.613 0.419 1.007; O -0.275 1.566 -1.168; H 3.635 -1.543 1.801; H -0.811 -2.183 -1.136; H -0.221 -1.753 1.957; H -1.661 0.920 1.833; H 0.403 1.871 -1.788", "forms_compared_with_outer_waters": {"about": "Each is from its own search, and as DFT left it. Their free energies are by ωB97M-V and the learned potential's vibrations, and are unsure by about 10 kJ/mol. ", "forms": [{"form": "[Ta(C₃H₆NO₃)(OH)₄]", "spin": "singlet", "shape": "octahedral", "donors": {"alcohol O of C₃H₆NO₃": 1, "carboxyl O of C₃H₆NO₃": 1, "OH": 4}, "the_ligands'_movable_protons_are_on": {"amine N": 1}, "free_energy_kJ_per_mol": 0}, {"form": "[Ta(C₃H₅NO₃)(OH)₃]", "spin": "singlet", "shape": "octahedral", "donors": {"amine N of C₃H₅NO₃": 1, "alcohol O of C₃H₅NO₃": 1, "carboxyl O of C₃H₅NO₃": 1, "OH": 3}, "free_energy_kJ_per_mol": 22}]}, "its_clusters_with_outer_waters": [{"hydrogen_bonds_given_to_the_outer_waters": 5, "hydrogen_bonds_taken_from_them": 7, "ωB97M-V_charge_on_them_e": -0.01, "B3LYP-D4_bonds_to_the_centre_Å": {"alcohol O of C₃H₆NO₃": [2.061], "carboxyl O of C₃H₆NO₃": [2.17], "OH": [1.905, 1.909, 1.961, 2.058]}, "ωB97M-V_chemical_potential_less_that_with_no_outer_waters_kJ_per_mol": -6.4}], "the_first_cluster's_B3LYP-D4_atoms_Å": "Ta 0.000 0.000 0.000; N 3.134 -0.286 1.971; C 3.316 0.801 0.969; C 3.168 0.239 -0.449; O 1.922 -0.392 -0.633; C 2.258 1.886 1.182; O 1.043 1.486 1.188; O 2.588 3.078 1.273; H 3.179 0.087 2.950; H 2.185 -0.737 1.870; H 4.317 1.229 1.095; H 3.299 1.070 -1.162; H 3.979 -0.489 -0.624; O -0.719 -1.480 -0.961; O 0.500 -1.119 1.653; O -1.584 0.645 0.848; O -0.105 1.372 -1.397; H 3.855 -1.009 1.856; H -0.286 -2.140 -1.578; H 0.481 -2.098 1.625; H -1.733 1.064 1.738; H 0.504 1.495 -2.172; O 0.156 -0.091 4.082; H 0.263 -0.535 3.190; H -0.150 -0.783 4.688; O 2.373 -3.119 -0.439; H 3.327 -3.267 -0.513; H 2.243 -2.139 -0.461; O 0.440 4.045 -0.574; H 1.122 3.914 0.109; H 0.193 3.129 -0.830; O 2.711 0.830 4.497; H 3.107 0.412 5.276; H 1.776 0.505 4.473; O 4.578 3.953 -0.443; H 3.942 3.627 0.235; H 5.414 3.511 -0.232; O 3.703 3.304 -2.978; H 4.480 2.943 -3.430; H 4.014 3.501 -2.060; O 2.039 -0.977 -3.341; H 1.994 -0.815 -2.367; H 2.958 -1.237 -3.511; O -1.931 -3.554 0.584; H -1.673 -2.781 0.043; H -1.081 -3.817 0.992; O 0.542 -3.213 -2.543; H 1.211 -3.438 -1.859; H 1.012 -2.537 -3.078; O 1.487 1.750 -3.552; H 2.288 2.270 -3.308; H 1.789 0.820 -3.639; O -1.839 1.629 3.336; H -1.115 1.067 3.711; H -1.517 2.541 3.407; O 0.702 -3.932 1.535; H 1.412 -3.779 0.864; H 1.137 -4.319 2.309"}], "run_times": ["a search by a learned potential (OrbMol-v2, with a cheap continuum), with single points by B3LYP-D4 in C-PCM water in PySCF, 3 runs (3 to 14 atoms): 18 to 208 s each on 8 vCPUs (AMD EPYC, Intel Xeon).", "relaxation of the likeliest forms by B3LYP-D4 in C-PCM water, in PySCF, 2 runs (14 to 25 atoms): 387 to 766 s each on 8 vCPUs (AMD EPYC).", "a search by a learned potential (OrbMol-v2, with a cheap continuum), with single points and forces by B3LYP-D4 in C-PCM water in PySCF, 2 runs (14 to 20 atoms): 155 to 181 s each on 8 vCPUs (AMD EPYC).", "relaxation of the likeliest forms by B3LYP-D4 in C-PCM water, in PySCF, 4 runs (3 to 14 atoms): 17 to 282 s each on 4 vCPUs (AMD EPYC, Intel Xeon).", "vibrations by B3LYP-D4 in C-PCM water, in PySCF, 3 runs (3 to 14 atoms): 5 to 339 s each on 4 vCPUs (AMD EPYC, Intel Xeon).", "def2-TZVPD single points in PySCF, in four functionals in SMD water, and in ωB97M-V also in C-PCM and a vacuum, 13 runs (3 to 22 atoms): 11 to 761 s each on 4 vCPUs (AMD EPYC).", "vibrations by B3LYP-D4 in C-PCM water, in PySCF, 5 runs (14 to 22 atoms): 143 to 683 s each on 16 vCPUs (AMD EPYC).", "a search for forms with more bound waters by a learned potential (OrbMol-v2, with a cheap continuum), with single points by B3LYP-D4 in C-PCM water in PySCF, 2 runs (17 to 25 atoms): 41 to 78 s each on 8 vCPUs (AMD EPYC, Intel Xeon).", "a search of outer waters by a learned potential (OrbMol-v2, with a cheap continuum), 9 runs (50 to 58 atoms): 494 to 1,289 s each on 32 vCPUs (AMD EPYC, Intel Xeon).", "relaxation with outer waters by B3LYP-D4 in C-PCM water, in PySCF, 15 runs (50 to 58 atoms): 409 to 2,888 s each on 16 vCPUs (AMD EPYC, Intel Xeon).", "a search of outer waters by a learned potential (OrbMol-v2, with a cheap continuum), with a closed-shell stand-in for the centre, 6 runs (50 to 58 atoms): 758 to 1,903 s each on 32 vCPUs (AMD EPYC, Intel Xeon).", "def2-TZVPD single points in PySCF, in three functionals in SMD water, 7 runs (50 atoms): 689 to 1,145 s each on 16 vCPUs (AMD EPYC, Intel Xeon).", "vibrations with outer waters by B3LYP-D4 in C-PCM water, in PySCF, 13 runs (50 to 58 atoms): 965 to 2,246 s each on 32 vCPUs (AMD EPYC, Intel Xeon).", "a search by a learned potential (OrbMol-v2, with a cheap continuum), with single points and forces by B3LYP-D4 in C-PCM water in PySCF (28 atoms): 775 s on 16 vCPUs (AMD EPYC).", "def2-TZVPD single points in PySCF, in three functionals in SMD water, 2 runs (55 to 58 atoms): 855 to 1,096 s each on 32 vCPUs (AMD EPYC)."]}